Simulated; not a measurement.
{"formula": "Ti8FeAu3", "space_group": "P4/mmm", "property": "orbital make-up of the electronic states", "method": {"name": "r²SCAN, with Löwdin's projections of the states", "program": "our DFT code", "known_error": "In our tests on 61 crystals, our DFT code and VASP agreed within 0.05 eV on a centre and 1 point on a share nine times in ten, but another choice of orbitals often changes a share by 10 to 60% of itself, and typically moves a centre by 0.1 eV, or by 0.3 for an early metal's d and 0.7 for a metal's p."}, "notes": ["Our DFT code projects the states on free atoms' orbitals, made orthogonal by Löwdin's method, and our own script averages over energy, so counts and shares are approximate.", "A shell's centre is the mean energy of the middle 80% of its filled states, over all its element's atoms, and its marks are the means around their 10% and 90% points. Its count includes its share of the bonds, so a formally empty shell has one too.", "Energies are from the Fermi level, and states are counted down to −12 eV, or −17 for Ti 3d. A shell may have gaps between its marks, so its centre is a mean and needn't be a level. Weight in a distant band can pull a mark far out, and the centre too.", "Densities of states are of both spins, and are converged to about 5%, except beside narrow peaks and in dips. Those at the Fermi level are averaged over about 0.1 eV, so beside a steep edge they take in its tail.", "The rest of the states lies in shells that aren't named, such as most elements' outer s, or in no orbital, as between the atoms. Most metals' empty p shells aren't projected on, so their neighbours' counts and shares take in part of that weight.", "These states are calculated without spin–orbit coupling, which would split Au 5d.", "The remaining notes are on the crystal's structure and ground state.", "r²SCAN puts the magnetic metals Cr, Fe and Co too low in energy beside many of their compounds, so one that has been made can seem unstable, most of all where that element is among its competing phases."], "values": {"filled_shells": {"Ti 3d": {"electrons_per_atom": 2.9, "centre_eV": -1.4, "lower_mark_eV": -4.0, "upper_mark_eV": -0.4}, "Fe 3d": {"electrons_per_atom": 7.0, "centre_eV": -1.79, "lower_mark_eV": -2.9, "upper_mark_eV": -0.8}, "Au 5d": {"electrons_per_atom": 9.6, "centre_eV": -5.37, "lower_mark_eV": -6.4, "upper_mark_eV": -3.7}}, "states_at_the_fermi_level_per_eV_per_atom": 0.47, "mean_states_per_eV_per_atom_in_ranges_from_the_fermi_level": {"−1.5 to 0 eV": 1.14, "−0.3 to 0 eV": 0.53, "0 to 0.3 eV": 0.57, "0 to 1.5 eV": 1.25}, "shares_at_the_fermi_level_percent": {"Ti 3d": 70, "Fe 3d": 6, "Au 5d": 4, "the rest": 21}, "states_at_the_fermi_level_per_eV_per_atom_of_its_element": {"Ti 3d": 0.49, "Fe 3d": 0.33, "Au 5d": 0.069}}, "structure": {"cell": {"a": 2.983, "c": 21.893}, "sites": [["Ti", "2g", 0, 0, 0.1521], ["Ti", "2g", 0, 0, 0.3273], ["Ti", "2h", 0.5, 0.5, 0.0667], ["Ti", "2h", 0.5, 0.5, 0.4124], ["Fe", "1a", 0, 0, 0], ["Au", "1b", 0, 0, 0.5], ["Au", "2h", 0.5, 0.5, 0.2402]], "relaxed_in": "r²SCAN", "starting_structure": "a guess, made by putting other elements into a structure that a learned potential had relaxed, and scaling its cell"}, "ground_state": {"method": "r²SCAN", "program": "our DFT code", "energy_above_hull_meV_per_atom": 75, "magnetic_order": "none"}, "notes_on_the_results": {"notes": ["Within 1.5 eV of the Fermi level the density of states, per eV and atom and averaged over about 0.1 eV, is highest (1.78) at the upper end of that range. Within 1.5 eV of the Fermi level it is lowest (0.47) at the Fermi level."]}, "run_times": {"this_property": ["Our DFT code, r²SCAN single point with density of states (12 atoms, 432 k-points, 1,452-point k-mesh for the density of states): 29 s on 16 vCPUs (AMD EPYC)."]}}